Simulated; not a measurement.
{"formula": "K4Np3MoO12", "space_group": "C2/m", "property": "magnetic ground state among collinear orders", "method": {"name": "r²SCAN+U (U = 1 eV on Np and 2.7 eV on Mo)", "program": "dft", "known_error": "Our tests don't give its error for the magnetic order of a compound of Np or Pu, and it can choose the wrong order, or give one to a crystal that really has none."}, "notes": ["The moments are spins alone, and a site's is that within a sphere whose radius is about 0.4 of its atom's shortest bond. That holds only a third to three quarters of a 4d or 5d ion's spin.", "A label such as Np2 counts that element's sites, in the structure's order.", "The values with spin–orbit coupling rest on a further run, with no atom moved and the spins started along c. All the others leave it out. A small change in an actinide's spin doesn't show that the coupling matters little.", "The moments on neptunium are the spins alone, without the orbital moment, which opposes the spin and is usually as large or larger. The real moments on neptunium, and their order, may be quite different, or they may vanish.", "The gap in r²SCAN+U may be too narrow, but a U on Mo or W can also open a gap in a crystal that is really a metal.", "With a U, an order of the d orbitals can distort a crystal far more than it really does."], "caution": "Some of these results are doubtful; see the notes after them.", "structure": {"cell": {"a": 11.863, "b": 8.43, "c": 8.394, "beta": 134.79}, "sites": [["K", "4e", 0.25, 0.25, 0], ["K", "4f", 0.25, 0.25, 0.5], ["Np", "2a", 0, 0, 0], ["Np", "2b", 0, 0.5, 0], ["Np", "2c", 0, 0, 0.5], ["Mo", "2d", 0, 0.5, 0.5], ["O", "4g", 0, 0.2396, 0], ["O", "4h", 0, 0.243, 0.5], ["O", "4i", 0.0065, 0, 0.7552], ["O", "4i", 0.2418, 0, 0.7335], ["O", "4i", 0.2437, 0, 0.2476], ["O", "4i", 0.4969, 0, 0.2382]], "relaxed_in": "r²SCAN+U (U = 1 eV on Np and 2.7 eV on Mo)", "starting_structure": "a calculated one from the Alexandria database"}, "values": {"magnetic_order": "ferrimagnetic", "kind_of_order_is_decided_in_this_method": true, "net_moment_μB_per_formula_unit": 5.0, "magnetisation_T": 0.2, "site_moments_μB": {"Np2": 1.79, "Np1": 1.13, "Np3": -0.94, "Mo": 1.74, "O1": -0.05, "O6": -0.09, "O5": -0.05, "O2": 0.03}, "with_spin_orbit": {"sizes_of_spin_moments_μB": {"Np": {"from": 0.86, "to": 1.68}, "Mo": 1.74}, "net_spin_moment_μB_per_formula_unit": 4.88}, "without_it_on_the_same_k_points": {"sizes_of_spin_moments_μB": {"Np": {"from": 0.94, "to": 1.79}, "Mo": 1.74}, "net_spin_moment_μB_per_formula_unit": 5.0}, "list_of_orders": [{"order": "the ground state's order (spins opposed in none of the Mo–Np2 pairs at 4.20 Å, all of the Np1–Np3 pairs at 4.20 Å, all of the Np2–Np3 pairs at 4.21 Å, none of the Np1–Np2 pairs at 4.21 Å and all of the Mo–Np3 pairs at 4.21 Å)", "energy_meV_per_magnetic_atom": -2.7}, {"order": "spins opposed in none of the Mo–Np2 pairs at 4.20 Å, all of the Np1–Np3 pairs at 4.20 Å, none of the Np2–Np3 pairs at 4.21 Å, all of the Np1–Np2 pairs at 4.21 Å and none of the Mo–Np3 pairs at 4.21 Å", "energy_meV_per_magnetic_atom": -2.4}, {"order": "spins opposed in none of the Mo–Np2 pairs at 4.20 Å, all of the Np1–Np3 pairs at 4.20 Å, none of the Np2–Np3 pairs at 4.21 Å, none of the Np1–Np2 pairs at 4.21 Å and all of the Mo–Np3 pairs at 4.21 Å", "energy_meV_per_magnetic_atom": -0.9}, {"order": "parallel spins", "energy_meV_per_magnetic_atom": 0}, {"order": "spins opposed in all of the Mo–Np2 pairs at 4.20 Å, all of the Np1–Np3 pairs at 4.20 Å, all of the Np2–Np3 pairs at 4.21 Å, all of the Np1–Np2 pairs at 4.21 Å and all of the Mo–Np3 pairs at 4.21 Å", "energy_meV_per_magnetic_atom": 5.0}, {"order": "Mo opposed to Np (spins opposed in all of the Mo–Np2 pairs at 4.20 Å, none of the Np1–Np3 pairs at 4.20 Å, none of the Np2–Np3 pairs at 4.21 Å, none of the Np1–Np2 pairs at 4.21 Å and all of the Mo–Np3 pairs at 4.21 Å)", "energy_meV_per_magnetic_atom": 10.9}]}, "ground_state": {"method": "r²SCAN+U", "program": "dft", "energy_above_hull_meV_per_atom": 123}, "notes_on_the_results": {"notes": ["By their coarse meshes of k-points, the list's energies can be several meV off.", "The crystal's relaxation began in space group Im-3m with 20 atoms in the primitive cell, and didn't keep that symmetry.", "Spins are opposed in all of the Np1–Np3 pairs at 4.20 Å and in none of the Mo–Np1 pairs at 4.21 Å. The pairs that O bridges at over 140° are Mo–O–Np at 4.21 Å (178 to 180°), 1/3 opposed; and Np–O–Np at 4.21 Å (176 to 180°), 2/3 opposed.", "This is the lowest state found from 33 collinear starts. The list's distances and energies, per Np or Mo atom, are from rougher runs with fewer k-points, on the structure relaxed from parallel spins. With the two compared states relaxed and with the full k-points, this state lies 3.2 meV per Np or Mo atom below parallel spins. The list leaves out further states, from −0.7 up.", "The electrons with a U may settle in several states, and this is the lowest that a search found in this cell. The orbitals with a U have less symmetry than the starting structure, and the atoms were free to follow. A run that starts from free atoms' orbitals, with high parallel spins, ends instead in a metal. That lies 10 meV per atom above the lowest state that a search of the orbitals finds, with both on a starting guess that a learned potential had relaxed and DFT hadn't."]}}